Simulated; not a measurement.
{"formula": "RhAs2", "space_group": "P2_1/c", "property": "point defect", "of": {"defect": "S on As's site", "site": ["As", "4e", 0.1614, 0.1291, 0.8182]}, "method": {"name": "HSE06 supercell at one k-point, with the atoms held where r²SCAN left them after a search in PBEsol, and corrected for its size", "program": "VASP 6.6.1, with our DFT code for the band gap and the permittivities, and pydefect 0.10.1 for the correction", "known_error": "Twenty donors' levels were 0.13 eV from measured ones on average, but the eight deeper than 0.1 eV were 0.3 off and the worst 1.2."}, "notes": ["Only the nearest neighbours are listed, so longer bonds may be left out."], "caution": "Some of these results are doubtful; see the notes after them.", "values": {"host_band_gap_eV": 0.72, "stable_charges": [1, 0], "further_charges_may_be_stable": true, "transition_levels": [{"charges": "+1/0", "above_valence_band_eV": null, "below_conduction_band_eV": null}]}, "structure": {"cell": {"a": 6.092, "b": 6.106, "c": 6.178, "beta": 114.17}, "sites": [["Rh", "4e", 0.2278, 0.0009, 0.2114], ["As", "4e", 0.1614, 0.1291, 0.8182], ["As", "4e", 0.3434, 0.6274, 0.1311]], "relaxed_in": "r²SCAN", "starting_structure": "a calculated one from the Materials Project"}, "ground_state": {"method": "r²SCAN", "program": "our DFT code", "energy_above_hull_meV_per_atom": 0, "magnetic_order": "none"}, "notes_on_the_results": {"notes": ["Charges from +1 to −1 were calculated, in a supercell of 72 atoms whose images lie 11.3 Å apart. There, at one mean-value k-point, away from Γ, VASP relaxed nine defect structures with PBEsol, and then, with r²SCAN, the best at each charge that the defect held. A relaxation stops, often at its first step in the second functional, once it is predicted to gain under 4 meV more in the first or 8 meV in the second, and that gain is counted. One that runs out of steps may have up to 50 meV left. The size correction (after Kumagai and Oba) uses a static permittivity of 28 to 30 by axis, from our DFT code's perturbation theory with r²SCAN. That functional gives this crystal a direct gap of only 0.54 eV, so the permittivity is a rough one, from a coarse k-mesh that avoids the points of high symmetry. Of two sites it is on the one that is lowest at a charge of +1, by 0.12 eV in PBEsol. Its other charges were started only there, and on another site its levels may differ.", "VASP then ran HSE06 on two of the defect's structures and on the perfect cell, with the atoms held. Those are the states that were stable in r²SCAN or might become so, and the hybrid hasn't tested any other charge. The valence-band top is the perfect cell's highest level, moved by r²SCAN's step from its k-point to the true top, and the gap of 0.7 eV is HSE06's by our DFT code.", "A carrier that is widely spread in r²SCAN isn't shown to be localised in the hybrid. In so small a cell its exchange with itself and the size correction then make its level too deep, so that isn't settled.", "As the Fermi level rises through the gap, the defect's charge goes from +1 to 0. (+1/0) isn't settled, and came out 0.47 eV above the valence-band top and 0.26 eV below the conduction-band bottom. No negative state was found to be stable in the gap.", "Counting from the valence-band top, the study from r²SCAN's energies, in the same gap, has (+1/0) at 0.63 eV.", "At a charge of +1, it has 3 Rh at 2.34 to 2.40 Å and 1 As at 2.44 Å, where As had 3 Rh at 2.43 Å and 1 As at 2.46 Å. At a charge of 0, with one unpaired electron and 54% of the atoms' spin on two Rh, one As and one S, it has 3 Rh at 2.41 Å and 1 As at 2.42 Å, where As had 3 Rh at 2.43 Å and 1 As at 2.46 Å.", "This method has missed carriers that trap themselves on low-spin Co in its oxides, so it may miss one on Rh here, and a level near a band edge may in truth be deeper. At a charge of −1 the extra electrons spread widely from each of the search's usual starting structures that settled in PBEsol, whose conduction band lies too low. So four distorted starting structures were relaxed again at a k-point where that band lies 0.11 eV higher. None gave a settled structure with those electrons localised in the gap. A DX centre isn't ruled out.", "The remaining notes are on the crystal's structure and ground state.", "An estimate puts this formula's other structure higher. It rests on a stored DFT result in ABINIT's r²SCAN, shifted by a fit to the scale of our DFT code's r²SCAN. Only the shift depends on a structure that a learned potential relaxed.", "In r²SCAN, a gap as narrow as this crystal's is often half the real one, or less."]}, "run_times": {"this_property": ["Our DFT code, r²SCAN single point (12 atoms, 48 k-points): 6 s on 4 vCPUs (AMD EPYC).", "Our DFT code, HSE06 single point with band energies (12 atoms, 72 k-points, bands at 7 k-points): 2.9 min on 16 vCPUs (AMD EPYC).", "Our DFT code, r²SCAN single point with band energies (12 atoms, 96 k-points, bands at 4 k-points): 9 s on 4 vCPUs (AMD EPYC).", "Our DFT code, r²SCAN DFPT permittivity and Born charges with their ground state (12 atoms, 40 k-points): 3.3 min on 16 vCPUs (AMD EPYC).", "Our DFT code, r²SCAN DFPT Γ-point phonons with their ground state (12 atoms, 40 k-points): 11 min on 16 vCPUs (AMD EPYC).", "pydefect, finite-size charge corrections, 10 runs: 2 to 3 s each on 4 vCPUs (AMD EPYC), summing to 28 s.", "Its runs, timed or not, include those on the perfect crystal, and the semilocal search for the defect's structures."]}}